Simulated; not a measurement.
{"material": "amorphous SiO₂/largely crystalline HfO₂ with an oxide layer of 75% Li and 25% Eu", "family": "dipole layers between amorphous silica and largely crystalline hafnia", "design": {"dopant": "Li", "codopant": "Eu", "share": 25}, "added_cations_1e14_per_cm2": {"Eu": 1.81, "Li": 5.44}, "method": "Learned potentials made this structure. NEP89 quenched the two films, and PET-MAD relaxed them, and then, with every mass set to 25 u, melted the middle of the stack at 5000 K, held it at 3200 K for 4.5 ps, cooled it to 1400 K in 9 ps and then to 100 K, and relaxed it. r²SCAN in VASP at 420 eV (PAW, Γ point, dipole correction) then relaxed it for up to 12 steps, towards 0.12 eV/Å. Atoms tagged 0 stayed where the potentials put them, and those tagged 2 moved as one body. A threshold shift is the vacuum step of a blank, which is the same stack with a layer of HfO₂, less this stack's. The learned potential is poor for open 4f shells, so it melted Y in place of Eu, and only the DFT relaxation tells the two apart. There Eu is trivalent, with its 4f electrons held in the core, so their levels are left out of the gap. Our DFT code has no PAW file of Eu, Gd or Yb with 4f in the core, so VASP calculated these cells. The undoped ones are our DFT code's.", "check_against_measurements": "This method missed its check: for six elements, differences between mean shifts were 0.32 V off, where 0.25 was allowed and predicting no change gives 0.44. That supports a large change's direction, and not its size. The other quantities are unchecked. No measured shift was compared for Eu. No measured shift was compared for Li.", "limits": "There is no silicon channel, gate metal or fixed charge, and the layer was put at the interface by hand. The potentials have no explicit long-range electrostatics. PET-MAD's energies favour large dipoles more than r²SCAN's do, so it probably exaggerates differences between layers. The slab's free faces can set its gap. The melt's height is fixed by an assumed volume for each oxide, which the added thickness mostly repeats.", "note": "This is one small glass. Its step scatters from glass to glass by 0.6 to 1.2 V, depending on the layer, so only the mean of many is a prediction. A state's shares are of its weight inside VASP's PAW spheres, and another division would give other shares.", "zero_of_the_shifts": "The blank only adds HfO₂ to HfO₂, which should shift nothing, yet its vacuum step lies 0.26 ± 0.05 V from that of the stack with no layer, for an unknown cause. So the zero of these shifts is unsure by about that much, and those from the blank were mostly more negative than the measured ones.", "threshold_shift_of_all_cells_V": {"mean": -0.708, "standard_error": 0.075, "cells": 128, "mean_from_the_stack_with_no_layer": -0.443}, "r2SCAN": {"vacuum_step_hafnia_less_silica_eV": -2.272, "slab_gap_eV": 3.306, "highest_filled_state_shares": {"O": 0.97, "Si": 0.01, "Hf": 0.0, "Li": 0.02, "Eu": 0.0}, "lowest_empty_state_shares": {"O": 0.14, "Si": 0.0, "Hf": 0.85, "Li": 0.0, "Eu": 0.0}, "threshold_shift_V": 0.858, "largest_force_left_eV_per_angstrom": 0.054, "dopants": {"Eu": {"effective_coordination_number": 5.96, "oxygen_bond_angstrom": 2.309, "share_of_its_oxygens_on_Si": 0.46, "share_of_its_oxygens_on_Hf": 0.62}, "Li": {"effective_coordination_number": 3.4, "oxygen_bond_angstrom": 1.996, "share_of_its_oxygens_on_Si": 0.78, "share_of_its_oxygens_on_Hf": 0.33}}, "Si_O_Si_bridges": 40, "oxygens_on_one_Si": 16, "O_O_bonds": 0}, "structure_from_the_learned_potentials": {"cell_angstrom": [10.5, 10.5, 28.0], "elements": "O O O O O Si Si O Si Si Si O Si Si O O O Si O Si Si O O Si Si Si O O O O O Si O O O O O O O O Si O O O Si O O O O O O O O Si O O O Si Si O Si Si Si O Si O Si O O O O O Hf O O O Hf O Hf O O O O O O O Hf O O O Hf Hf O O O O Hf O O O O O O Hf Hf O Hf O Hf O O Hf O O Hf Hf O O Hf O Hf O Hf O Hf O Hf O O Hf O Hf O O Hf O O O O O O O Hf Hf O O O Li O Eu Li O Li O Eu Li Li Li", "tags": "10101100000011110010110100110001001100111010000101011100101101001011011021122222121211221221222121211111111222211122211221121112221212122121121111111111111111", "positions_angstrom": [[10.267, 7.977, 11.336], [6.463, 9.793, 5.292], [7.942, 5.76, 12.373], [7.145, 3.904, 5.673], [5.236, 5.816, 12.431], [9.358, 0.791, 9.038], [5.062, 9.721, 6.13], [4.737, 3.018, 6.216], [2.286, 0.317, 6.21], [1.471, 7.931, 7.479], [6.609, 5.971, 8.565], [3.157, 4.156, 7.946], [0.46, 6.175, 13.779], [9.03, 4.545, 12.133], [1.169, 8.09, 9.047], [10.491, 5.097, 12.605], [5.326, 6.929, 8.19], [5.747, 4.28, 6.408], [1.789, 6.848, 13.123], [3.699, 2.698, 7.406], [0.514, 8.891, 10.264], [5.3, 2.702, 11.09], [3.79, 0.089, 5.574], [4.945, 5.075, 13.888], [8.681, 3.822, 6.241], [6.807, 9.943, 8.559], [9.98, 10.044, 9.81], [4.398, 8.994, 11.639], [4.597, 8.189, 6.02], [6.177, 4.528, 7.958], [0.676, 4.201, 8.585], [4.074, 2.218, 10.213], [8.748, 3.639, 7.86], [8.982, 10.395, 5.353], [9.881, 7.338, 13.96], [6.67, 5.994, 10.161], [1.889, 9.407, 6.921], [8.011, 6.479, 7.844], [9.79, 2.146, 9.772], [7.699, 0.748, 9.065], [2.204, 4.354, 9.29], [4.516, 2.015, 8.625], [6.768, 9.326, 18.092], [9.978, 0.842, 7.569], [9.97, 1.032, 5.953], [5.452, 10.163, 7.669], [8.366, 7.775, 5.53], [2.668, 3.067, 10.197], [2.732, 6.909, 7.226], [1.768, 9.488, 11.122], [0.962, 0.732, 5.345], [2.714, 10.345, 13.252], [3.585, 0.769, 10.754], [3.187, 10.098, 11.745], [9.45, 2.54, 5.594], [2.49, 1.681, 7.083], [6.772, 7.96, 12.048], [7.912, 9.303, 5.871], [5.999, 9.321, 11.456], [6.407, 9.136, 9.863], [9.066, 6.73, 6.585], [6.58, 6.371, 11.719], [4.341, 6.862, 6.881], [4.889, 5.607, 5.976], [5.154, 9.309, 17.801], [9.337, 5.275, 5.903], [9.756, 3.654, 9.158], [6.445, 0.227, 12.006], [0.046, 7.358, 6.915], [2.258, 5.616, 10.235], [9.19, 4.432, 10.495], [7.828, 9.237, 7.505], [9.61, 9.37, 21.168], [1.58, 5.93, 18.826], [4.122, 5.844, 18.973], [0.223, 0.62, 20.889], [6.942, 7.62, 22.259], [5.79, 2.37, 22.698], [4.351, 2.368, 21.179], [2.982, 9.362, 22.641], [1.54, 0.653, 17.017], [0.538, 5.871, 22.704], [8.586, 3.366, 13.129], [5.791, 5.874, 22.698], [4.068, 2.404, 18.915], [9.06, 3.796, 16.718], [6.942, 4.121, 22.264], [2.981, 5.865, 22.652], [3.758, 4.376, 16.868], [0.224, 4.118, 20.892], [9.607, 2.37, 21.171], [2.762, 7.6, 18.578], [2.945, 0.619, 20.693], [5.471, 4.118, 20.882], [2.982, 2.361, 22.657], [5.96, 3.823, 14.073], [9.609, 5.87, 21.167], [0.755, 5.431, 15.194], [0.538, 2.368, 22.708], [6.86, 6.133, 18.281], [9.321, 2.409, 18.986], [9.348, 5.791, 18.881], [4.575, 7.872, 17.244], [8.126, 0.67, 18.573], [0.298, 6.001, 17.2], [0.606, 9.666, 15.182], [0.324, 9.402, 17.029], [5.472, 7.616, 20.873], [4.353, 5.866, 21.178], [2.948, 7.606, 20.693], [8.229, 2.374, 22.636], [8.21, 7.603, 18.565], [4.533, 0.164, 17.175], [1.705, 9.35, 18.718], [1.69, 7.616, 22.278], [1.689, 4.115, 22.284], [8.198, 4.12, 20.679], [1.544, 7.562, 16.926], [5.227, 5.816, 17.082], [8.198, 0.624, 20.679], [6.939, 0.621, 22.262], [6.864, 2.213, 18.401], [0.202, 2.252, 17.176], [8.229, 9.371, 22.629], [2.693, 4.082, 18.647], [1.241, 4.109, 17.184], [7.719, 3.401, 14.996], [2.946, 4.108, 20.7], [0.539, 9.368, 22.705], [4.355, 9.367, 21.17], [9.425, 0.57, 17.083], [1.691, 0.616, 22.28], [0.748, 2.495, 15.253], [0.226, 7.621, 20.884], [7.902, 4.026, 18.368], [5.791, 9.37, 22.692], [8.23, 5.874, 22.631], [6.524, 4.206, 16.745], [8.2, 7.618, 20.677], [9.264, 9.368, 19.063], [1.555, 2.32, 18.831], [5.469, 0.62, 20.877], [2.306, 3.735, 15.294], [2.796, 0.677, 18.57], [7.016, 1.754, 15.483], [5.219, 6.106, 15.114], [3.453, 2.175, 15.434], [5.622, 1.903, 12.785], [3.395, 4.608, 13.798], [0.964, 8.856, 13.274], [6.776, 1.602, 10.718], [9.46, 7.649, 17.029], [0.777, 6.278, 11.093], [4.206, 9.332, 19.145], [5.205, 2.282, 16.685], [2.087, 0.766, 14.983], [8.764, 7.631, 12.504], [3.07, 5.768, 11.983]]}, "structure_after_r2SCAN": {"cell_angstrom": [10.5, 10.5, 28.0], "elements": "O O O O O Si Si O Si Si Si O Si Si O O O Si O Si Si O O Si Si Si O O O O O Si O O O O O O O O Si O O O Si O O O O O O O O Si O O O Si Si O Si Si Si O Si O Si O O O O O Hf O O O Hf O Hf O O O O O O O Hf O O O Hf Hf O O O O Hf O O O O O O Hf Hf O Hf O Hf O O Hf O O Hf Hf O O Hf O Hf O Hf O Hf O Hf O O Hf O Hf O O Hf O O O O O O O Hf Hf O O O Li O Eu Li O Li O Eu Li Li Li", "tags": "10101100000011110010110100110001001100111010000101011100101101001011011021122222121211221221222121211111111222211122211221121112221212122121121111111111111111", "positions_angstrom": [[10.305, 7.956, 11.351], [6.463, 9.793, 5.292], [8.067, 5.709, 12.377], [7.145, 3.904, 5.673], [5.402, 5.623, 12.422], [9.355, 0.785, 9.035], [5.062, 9.721, 6.13], [4.737, 3.018, 6.216], [2.286, 0.317, 6.21], [1.471, 7.931, 7.479], [6.609, 5.971, 8.565], [3.157, 4.156, 7.946], [0.664, 5.966, 13.727], [9.137, 4.484, 12.083], [1.159, 8.075, 9.048], [10.629, 4.968, 12.517], [5.326, 6.929, 8.19], [5.747, 4.28, 6.408], [1.956, 6.672, 13.037], [3.699, 2.698, 7.406], [0.511, 8.89, 10.256], [5.31, 2.687, 11.103], [3.79, 0.089, 5.574], [5.162, 4.809, 13.839], [8.681, 3.822, 6.241], [6.807, 9.943, 8.559], [9.956, 10.023, 9.808], [4.433, 8.9, 11.518], [4.597, 8.189, 6.02], [6.177, 4.528, 7.958], [0.676, 4.201, 8.585], [4.088, 2.209, 10.207], [8.748, 3.639, 7.86], [8.982, 10.395, 5.353], [10.068, 7.096, 13.997], [6.733, 5.976, 10.155], [1.889, 9.407, 6.921], [8.011, 6.479, 7.844], [9.808, 2.136, 9.77], [7.692, 0.756, 9.065], [2.211, 4.336, 9.278], [4.516, 2.015, 8.625], [7.101, 9.019, 17.985], [9.978, 0.842, 7.569], [9.97, 1.032, 5.953], [5.452, 10.163, 7.669], [8.366, 7.775, 5.53], [2.67, 3.042, 10.194], [2.732, 6.909, 7.226], [1.792, 9.505, 11.064], [0.962, 0.732, 5.345], [2.86, 10.226, 13.204], [3.646, 0.742, 10.735], [3.253, 10.03, 11.668], [9.45, 2.54, 5.594], [2.49, 1.681, 7.083], [6.809, 7.888, 12.065], [7.912, 9.303, 5.871], [6.04, 9.237, 11.431], [6.483, 9.086, 9.853], [9.066, 6.73, 6.585], [6.692, 6.296, 11.717], [4.341, 6.862, 6.881], [4.889, 5.607, 5.976], [5.486, 8.988, 17.688], [9.337, 5.275, 5.903], [9.762, 3.639, 9.136], [6.437, 0.152, 12.01], [0.046, 7.358, 6.915], [2.332, 5.606, 10.204], [9.191, 4.425, 10.453], [7.828, 9.237, 7.505], [9.955, 9.05, 21.05], [1.934, 5.618, 18.717], [4.466, 5.516, 18.882], [0.568, 0.3, 20.77], [7.286, 7.299, 22.141], [6.135, 2.05, 22.58], [4.696, 2.048, 21.061], [3.327, 9.041, 22.523], [1.849, 0.34, 16.973], [0.883, 5.55, 22.586], [8.732, 3.267, 13.05], [6.136, 5.553, 22.58], [4.398, 2.082, 18.814], [9.362, 3.478, 16.627], [7.287, 3.8, 22.146], [3.326, 5.544, 22.534], [4.063, 4.065, 16.769], [0.568, 3.798, 20.774], [9.952, 2.05, 21.053], [3.101, 7.287, 18.471], [3.29, 0.298, 20.575], [5.815, 3.798, 20.764], [3.326, 2.04, 22.539], [6.138, 3.518, 14.056], [9.954, 5.55, 21.049], [1.016, 5.155, 15.101], [0.883, 2.047, 22.59], [7.203, 5.827, 18.181], [9.659, 2.098, 18.895], [9.693, 5.484, 18.796], [4.916, 7.538, 17.167], [8.438, 0.367, 18.476], [0.63, 5.704, 17.114], [0.803, 9.436, 15.205], [0.622, 9.091, 17.034], [5.817, 7.296, 20.755], [4.698, 5.546, 21.06], [3.293, 7.286, 20.574], [8.574, 2.053, 22.518], [8.536, 7.283, 18.468], [4.839, -0.172, 17.054], [2.063, 9.031, 18.652], [2.035, 7.295, 22.16], [2.033, 3.795, 22.166], [8.543, 3.8, 20.561], [1.868, 7.266, 16.849], [5.549, 5.492, 17.011], [8.543, 0.304, 20.561], [7.284, 0.3, 22.144], [7.214, 1.918, 18.309], [0.513, 1.934, 17.095], [8.574, 9.05, 22.511], [3.011, 3.767, 18.542], [1.546, 3.802, 17.096], [7.977, 3.153, 14.935], [3.29, 3.787, 20.582], [0.884, 9.047, 22.587], [4.7, 9.046, 21.052], [9.739, 0.276, 17.025], [2.035, 0.296, 22.162], [1.013, 2.193, 15.182], [0.571, 7.3, 20.766], [8.242, 3.708, 18.276], [6.135, 9.05, 22.574], [8.575, 5.554, 22.513], [6.854, 3.918, 16.66], [8.545, 7.298, 20.558], [9.609, 9.052, 18.952], [1.896, 2.019, 18.736], [5.813, 0.3, 20.759], [2.558, 3.449, 15.207], [3.13, 0.368, 18.475], [7.375, 1.471, 15.386], [5.487, 5.819, 15.074], [3.69, 1.892, 15.28], [5.592, 1.798, 12.785], [3.602, 4.379, 13.747], [1.1, 8.722, 13.244], [6.806, 1.575, 10.746], [9.796, 7.326, 16.963], [0.888, 6.282, 11.07], [4.558, 9.022, 19.043], [5.483, 1.978, 16.527], [2.306, 0.519, 14.913], [8.869, 7.524, 12.6], [3.234, 5.632, 11.92]]}, "run_times": ["melt and quench of 2 cells with the learned potential PET-MAD, 64 runs (158 atoms): 2,385 to 8,023 s each on 4 vCPUs (AMD EPYC, Intel Xeon).", "r²SCAN relaxation in VASP, 128 runs (158 atoms): 841 to 3,343 s each on 16 vCPUs (AMD EPYC, Intel Xeon).", "HSE06 single point in VASP, 4 runs (158 atoms): 1,158 to 1,667 s each on 16 vCPUs (AMD EPYC, Intel Xeon)."]}